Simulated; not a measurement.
{"title": "Hydrogen abstraction by a radical, on AlN(10-10), with one NH₂ on each top Al and one H on each top N: first AlMe₂(OiPr) monomer binds at N–H and loses Me as CH₄; and in this step the radical H takes a hydrogen from the grafted group's OiPr", "sort": "hydrogen abstraction by a radical", "process": "Steps of this sort occur in a plasma's half-cycle of atomic layer deposition. These molecules and this surface are one of many combinations that were calculated for comparison, and need not be a working process.", "equation": "N–AlMe(OiPr)* + H → N–AlMe(OCMe₂)* + H₂", "notation": "A star marks what is bound to the surface. The atoms before a grafted atom count the surface's hydrogens that its ligands have taken, and it may be bonded to more. Me is methyl and OiPr is isopropoxo.", "surface": "AlN(10-10), with one NH₂ on each top Al and one H on each top N, carrying the product of N–H* + AlMe₂(OiPr) → N–AlMe(OiPr)* + CH₄. Its Al atom is bonded to one N and one NH₂ of the face's own", "molecules": ["AlMe₂(OiPr), isopropoxodimethylaluminium (DMAI)", "H, hydrogen atom"], "series": [{"series": "on several surfaces: first AlMe₂(OiPr) monomer binds at X–H and loses Me as CH₄; and in this step the radical H takes a hydrogen from the grafted group's OiPr", "what_changes": "the surface", "here": "AlN(10-10), with one NH₂ on each top Al and one H on each top N"}, {"series": "on AlN(10-10), with one NH₂ on each top Al and one H on each top N: first AlMe₂(OiPr) monomer binds at N–H and loses Me as CH₄; and in this step the radical H takes a hydrogen from the grafted group's L", "what_changes": "which ligand L reacts", "here": "OiPr"}, {"series": "on AlN(10-10), with one NH₂ on each top Al and one H on each top N: first AlMe₂(OiPr) monomer binds at N–H and loses Me as CH₄; and in this step the radical R takes a hydrogen from the grafted group's OiPr", "what_changes": "the radical R", "here": "H"}], "method": {"slab": "The slab was cut from the bulk crystal, with 4 bilayers and the same ending on its back. That and the lowest 2 bilayers are held. The best arrangements from annealing with the learned potential PET-MAD-S were at most 0.01 eV lower in DFT. The cell has r²SCAN+rVV10's own lattice constants. For this record DFT relaxed all but the 72 held atoms of the slab's 159 (Al₄₉C₄H₄₅N₆₀O), in a periodic cell of 10.56 by 9.95 Å at 118° (0.93 nm²) that is 30 Å high.", "dft": "Plane-wave PAW DFT in our DFT code, with a cutoff of 540 eV (around which the plane waves fade out), the Γ point alone, Gaussian smearing of 0.01 eV and a dipole correction. Each gas is one molecule in a box, at the same cutoff. Structures were converged on r²SCAN+rVV10's own forces, to 0.03 eV/Å unless a doubt says otherwise, by our optimiser, in which a learned potential only chooses the next point. Each energy is then a single point with a search for lower electronic states, magnetic ones included. The values in HSE06-D3(BJ), rev-vdW-DF2, RPBE and ωB97M-V are such single points on r²SCAN+rVV10's structures, and not those methods' own minima or saddles. RPBE has no dispersion term, so can put a state that dispersion binds, as it does a large adsorbed molecule, far too high.", "search": "The radical was set down by rule at the most open site, and the path was sought in DFT from there, with no wider search. Another path, or another reaction altogether, may exist.", "zero_point_terms": "They are harmonic, from the vibrations of 12 atoms at and around the reacting bonds, with all the others held. Each is for r²SCAN+rVV10's own states, and needn't suit a method whose value is between others.", "warnings": "The optimiser's points go through the program's interface for dynamics, which can warn of a trajectory's energy whenever the search jumps to an unrelated structure. A real change of electronic state at a given structure shows against its single point, and is then listed as a doubt."}, "known_errors": ["This sort of step hasn't been checked against measurements. Where 17 of our saddles' energies from the gas were set against experiments, mostly for small molecules on silicon and metals, r²SCAN+rVV10 was off by 0.38 eV on average (70% of their mean size), and too low in 16. On the same structures the error was 0.30 eV (55%) in rev-vdW-DF2, 0.28 eV (51%) in RPBE.", "On our structures, mostly of non-metals, VASP's single points repeated 133 of r²SCAN+rVV10's barriers to 0.008 eV on average (1% of their mean size), and 159 reaction energies to 0.012 eV (1%). A finer k-mesh moved such values by under 0.01 eV on average (under 1%), and by 0.17 eV at most.", "Energies are electronic ones, extrapolated to no smearing, with no zero-point, thermal or entropy terms and no spin–orbit coupling. They hold for this slab and coverage, and the slab's size wasn't varied for this case."], "reacting_bonds": {"site_and_mechanism": "from a CH bonded to two C and one O", "bonds_to_form": ["H160–H156"], "bonds_to_break": ["C150–H156"]}, "outcome": "No barrier was found along this path. DFT followed it downhill to the reacted state. It starts 0.09 eV below the reactants apart, with the gas's nearest atom 2.0 Å from one of the surface's. The path's largest rise is from the path's end to the products apart.", "values": [{"quantity": "barrier from the path's start to its end", "definition": "No saddle was found, in r²SCAN+rVV10. The other methods didn't test that.", "eV": {"r²SCAN+rVV10": 0.0}}, {"quantity": "largest rise", "definition": "Each method's own largest rise from one state to a later one, between the reactants and the products, among the states that it calculated. In r²SCAN+rVV10 it's from the path's end to the products apart.", "eV": {"r²SCAN+rVV10": 0.07, "HSE06-D3(BJ)": 0.08, "rev-vdW-DF2": 0.07, "RPBE": 0.0, "ωB97M-V": 0.08}, "agreement": "The slab's 4 methods with dispersion span 0.01 eV.", "zero_point_term_to_add_eV": {"r²SCAN+rVV10": -0.07}}, {"quantity": "reaction energy", "definition": "The energy of the products apart less that of the reactants apart. It's negative where the step releases energy. The surface after was relaxed from this path's end, and may not be in its lowest form.", "eV": {"r²SCAN+rVV10": -0.65, "HSE06-D3(BJ)": -0.48, "rev-vdW-DF2": -0.7, "RPBE": -0.68, "ωB97M-V": -0.45}, "agreement": "The slab's 4 methods with dispersion agree on the sign, and span 0.25 eV, or 38% of r²SCAN+rVV10's value. RPBE, without dispersion, has the same sign as r²SCAN+rVV10.", "zero_point_term_to_add_eV": {"r²SCAN+rVV10": -0.1}}, {"quantity": "reaction energy before anything leaves", "definition": "The energy of the path's end less that of the reactants apart.", "eV": {"r²SCAN+rVV10": -0.72, "HSE06-D3(BJ)": -0.56, "rev-vdW-DF2": -0.77, "RPBE": -0.65, "ωB97M-V": -0.52}, "agreement": "The slab's 4 methods with dispersion agree on the sign, and span 0.25 eV, or 35% of r²SCAN+rVV10's value. RPBE, without dispersion, has the same sign as r²SCAN+rVV10.", "zero_point_term_to_add_eV": {"r²SCAN+rVV10": -0.03}}, {"quantity": "desorption energy of what leaves", "definition": "The energy of the products apart less that of the path's end. It includes the surface's relaxation afterwards, and no barrier to it was searched for.", "eV": {"r²SCAN+rVV10": 0.07, "HSE06-D3(BJ)": 0.08, "rev-vdW-DF2": 0.07, "RPBE": -0.03, "ωB97M-V": 0.08}, "agreement": "The slab's 4 methods with dispersion agree on the sign, and span 0.01 eV.", "zero_point_term_to_add_eV": {"r²SCAN+rVV10": -0.07}}], "notes": ["A separate search over sites and conformers found no product of this equation alone that lies more than 0.05 eV below this path's."], "states": {"about": "All of these are r²SCAN+rVV10's, unless a key names another method. An atom's number is its place in the cell, and a bonded neighbour is any atom within about 1.3 times the sum of the covalent radii, which at a saddle can be a mere contact. Energies count from the surface before the step, with any arriving gas far away. Stiff vibrations are the harmonic ones above 1300 cm⁻¹, of the atoms around the reacting bonds alone. Atoms' moments are Hirshfeld's. A slab's gap and edges are those of the whole thin slab at its k-points, surface states and underside included, so they aren't the material's own. Where a molecule has no bound empty level, its LUMO is a state of its box. The dipole is the whole cell's, and is positive where its positive end is on top.", "in_order": [{"state": "the surface before the step", "is": "a minimum", "lengths_Å": {"C150–H156": 1.1}, "bonded_neighbours_Å": {"C150": "H156 1.10, O152 1.42, C151 1.52, C149 1.53", "H156": "C150 1.10"}, "bader_charges_e": {"C150": 0.61, "H156": -0.04}, "gap_eV": {"r²SCAN+rVV10": 4.18, "HSE06-D3(BJ)": 4.95}, "band_edges_from_the_vacuum_eV": {"r²SCAN+rVV10": {"highest_filled": -5.23, "lowest_empty": -1.05}, "HSE06-D3(BJ)": {"highest_filled": -5.88, "lowest_empty": -0.93}}, "dipole_e_Å": 0.02}, {"state": "the arriving gas", "is": "an atom of H", "bonded_neighbours_Å": {"H160": "none"}, "bader_charges_e": {"H160": 0.0}, "moments_muB": {"molecule": 1.0, "H160": 1.0}}, {"state": "the path's start", "is": "no minimum, but the point from which DFT's free relaxation began, as a rule placed it", "energy_eV": -0.09, "lengths_Å": {"H160–H156": 1.97, "C150–H156": 1.12}}, {"state": "the path's end", "is": "a minimum", "energy_eV": -0.72, "lengths_Å": {"H160–H156": 0.75, "C150–H156": 2.6}, "bonded_neighbours_Å": {"C150": "O152 1.36, C149 1.49, C151 1.49", "H156": "H160 0.75", "H160": "H156 0.75"}, "bader_charges_e": {"C150": 0.56, "H156": 0.01, "H160": -0.03}, "moments_muB": {"cell": 1.0, "C150": 0.55, "O152": 0.15}, "gap_eV": {"r²SCAN+rVV10": 2.26, "HSE06-D3(BJ)": 2.9}, "dipole_e_Å": -0.06}, {"state": "the surface after the step", "is": "a minimum", "bonded_neighbours_Å": {"C150": "O152 1.36, C149 1.49, C151 1.49"}, "bader_charges_e": {"C150": 0.55}, "moments_muB": {"cell": 1.0, "C150": 0.57, "O152": 0.15}, "gap_eV": {"r²SCAN+rVV10": 2.2, "HSE06-D3(BJ)": 2.84}, "band_edges_from_the_vacuum_eV": {"r²SCAN+rVV10": {"highest_filled": -3.43, "lowest_empty": -1.23}, "HSE06-D3(BJ)": {"highest_filled": -3.95, "lowest_empty": -1.11}}, "dipole_e_Å": -0.06}, {"state": "the leaving gas", "is": "a molecule of H₂", "lengths_Å": {"H160–H156": 0.74}, "stiff_vibrations_per_cm": [4431], "bonded_neighbours_Å": {"H156": "H160 0.74", "H160": "H156 0.74"}, "bader_charges_e": {"H156": 0.0, "H160": 0.0}, "homo_lumo_gap_eV": {"r²SCAN+rVV10": 10.91, "HSE06-D3(BJ)": 11.49}}]}, "structures": {"about": "Positions in Å of the reacting groups and the atoms that hold them, with the vacuum along +z. The slab is periodic in its plane, so two bonded atoms may be printed a cell apart. The minima and saddles are r²SCAN+rVV10's.", "the path's start": "C149 5.19 3.28 22.37; C150 6.19 2.63 21.43; C151 7.55 3.30 21.56; O152 5.77 2.68 20.08; H156 6.30 1.56 21.73; H160 6.60 -0.26 22.41", "the path's end": "C149 5.28 3.21 22.36; C150 6.26 2.87 21.29; C151 7.62 3.48 21.38; O152 5.79 2.67 20.03; H156 6.53 0.46 22.22; H160 6.59 -0.24 22.49"}, "run_times": ["search for the lowest product with the learned potential PET-MAD and D3(BJ), 2 runs (160 to 164 atoms): 612 to 670 s each on 16 vCPUs (AMD EPYC, Intel Xeon).", "first guesses at the step's saddles with the learned potential PET-MAD and D3(BJ) (164 atoms): 749 s on 16 vCPUs (AMD EPYC).", "relaxations with a learned potential, and not DFT (159 atoms): 49 s on one shared H100.", "checks of the proposed structures with the learned potential PET-MAD and D3(BJ) (164 atoms): 36 s on 8 vCPUs (AMD EPYC).", "r²SCAN+rVV10 relaxation in our DFT code, with the learned potential PET-MAD choosing the steps, 9 runs (144 to 159 atoms): 33 to 458 s each on 16 vCPUs (AMD EPYC, AMD EPYC 9755, Intel Xeon 6975P-C).", "r²SCAN+rVV10 single point in our DFT code, with a search for lower electronic states, 11 runs (144 to 160 atoms): 36 to 245 s each on 16 vCPUs (AMD EPYC, Intel Xeon).", "r²SCAN+rVV10 relaxation of a molecule in our DFT code, with the learned potential PET-MAD choosing the steps, 3 runs (1 to 20 atoms): 27 to 46 s each on 8 vCPUs (AMD EPYC, AMD EPYC 9755).", "r²SCAN+rVV10 single point of a molecule in our DFT code, with a search for lower electronic states, 3 runs (1 to 20 atoms): 27 to 35 s each on 8 vCPUs (AMD EPYC, AMD EPYC 9755).", "r²SCAN+rVV10 search for saddles and their ends in our DFT code, with the learned potential PET-MAD choosing the steps (160 atoms): 1,568 s on 16 vCPUs (AMD EPYC).", "rev-vdW-DF2 single point of a molecule in our DFT code, with a search for lower electronic states, 2 runs (1 to 2 atoms): 14 to 17 s each on 8 vCPUs (AMD EPYC, AMD EPYC 9755).", "RPBE single point of a molecule in our DFT code, with a search for lower electronic states, 2 runs (1 to 2 atoms): 7 to 10 s each on 8 vCPUs (AMD EPYC, AMD EPYC 9755).", "HSE06-D3(BJ) single point of a molecule in our DFT code, with a search for lower electronic states, 2 runs (1 to 2 atoms): 9 to 19 s each on 8 vCPUs (AMD EPYC, AMD EPYC 9755).", "ωB97M-V single point of a molecule in our DFT code, with a search for lower electronic states, 2 runs (1 to 2 atoms): 31 to 85 s each on 8 vCPUs (AMD EPYC, AMD EPYC 9755).", "rev-vdW-DF2 single point in our DFT code, with a search for lower electronic states (159 atoms): 55 s on 16 vCPUs (AMD EPYC).", "RPBE single point in our DFT code, with a search for lower electronic states (159 atoms): 26 s on 16 vCPUs (AMD EPYC).", "HSE06-D3(BJ) single point in our DFT code, with a search for lower electronic states (159 atoms): 17 s on one H200.", "ωB97M-V single point in our DFT code, with a search for lower electronic states (159 atoms): 25 s on one H200.", "rev-vdW-DF2 single points on 2 structures in our DFT code, with a search for lower electronic states (160 atoms): 152 s on 16 vCPUs (Intel Xeon).", "RPBE single points on 2 structures in our DFT code, with a search for lower electronic states (160 atoms): 88 s on 16 vCPUs (Intel Xeon 6975P-C).", "HSE06-D3(BJ) single points on 2 structures in our DFT code, with a search for lower electronic states (160 atoms): 519 s on 16 vCPUs (AMD EPYC 9755).", "ωB97M-V single points on 2 structures in our DFT code, with a search for lower electronic states (160 atoms): 2,099 s on 16 vCPUs (Intel Xeon 6975P-C).", "r²SCAN+rVV10 force constants by finite differences in our DFT code, 3 runs (158 to 160 atoms): 647 to 2,461 s each on 16 vCPUs (AMD EPYC, Intel Xeon).", "r²SCAN+rVV10 force constants by finite differences in our DFT code, 2 runs (1 to 2 atoms): 34 to 72 s each on 8 vCPUs (AMD EPYC, AMD EPYC 9755)."]}